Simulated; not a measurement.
{"formula": "SrPtSb2", "space_group": "P2_1/m", "property": "plasma frequency and Fermi velocity", "method": {"name": "r²SCAN+rVV10", "program": "The DFT code and BoltzTraP2 26.3.1", "known_error": "In our tests on 28 metals, its plasma frequencies missed the measured ones by 13% in the median and were mostly too high, most of all in the magnets Fe and FeSn, at 1.7 and 2.6 times the measured."}, "notes": ["BoltzTraP2 interpolated the bands from 716 irreducible k-points. The sums over the Fermi surface are at 300 K, without spin–orbit coupling. The plasma frequency is Drude's, unscreened. All electrons are taken to have one mean free path λ, which isn't calculated. Correlations that make electrons heavier are left out."], "structure": {"cell": {"a": 4.689, "b": 5.01, "c": 9.343, "beta": 104.5}, "sites": [["Sr", "2e", 0.1056, 0.25, 0.213], ["Pt", "2e", 0.3145, 0.25, 0.6293], ["Sb", "2e", 0.4664, 0.25, 0.9203], ["Sb", "2e", 0.7452, 0.25, 0.4901]], "relaxed_in": "r²SCAN+rVV10", "starting_structure": "a calculated one from the Alexandria database"}, "values": {"plasma_frequency_eV": 4.26, "rms_fermi_velocity_1e5_m_per_s": 7.88, "resistivity_times_mean_free_path_1e-16_ohm_m2": 22.6, "lowest_plasma_frequency_eV": 2.52, "highest_plasma_frequency_eV": 5.43, "resistivity_times_mean_free_path_along_best_axis_1e-16_ohm_m2": 15.3, "resistivity_times_mean_free_path_along_worst_axis_1e-16_ohm_m2": 49.9}, "ground_state": {"method": "r²SCAN+rVV10", "program": "dft", "energy_above_hull_meV_per_atom": 54, "magnetic_order": "none"}, "notes_on_the_results": {"notes": ["The plasma frequency is 5.43 eV along b, 4.32 along a and 2.52 normal to the ab plane, with a root mean square of 4.26. On their own k-mesh, these sums have 0.30 states per eV and atom at the Fermi level.", "The resistivity times λ is 15.3 × 10⁻¹⁶ Ω m² along b, 21.1 along a and 49.9 normal to the ab plane, with a harmonic mean of 22.6.", "The remaining notes are on the crystal's structure and ground state.", "The crystal's structure is within 0.1 Å of space group Cmcm."]}, "run_times": {"this_property": ["r²SCAN+rVV10 single point with band energies, 5 runs (8 atoms, 216 k-points): from 8 s (bands at 102 k-points) to 14 s (bands at 288 k-points) on 16 vCPUs (AMD EPYC), summing to 56 s.", "BoltzTraP2, band interpolation and Boltzmann transport, 3 runs (8 atoms, 5 bands): from 5 s (102 irreducible k-points) to 10 s (716 irreducible k-points) on 4 vCPUs (Intel Xeon), summing to 21 s.", "Together these used 16 vCPU-minutes."]}}